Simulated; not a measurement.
{"formula": "C4H9B5La2O15", "space_group": "Cc", "property": "band gap under pressure", "method": {"name": "r²SCAN+rVV10, from cells of slightly less and more volume with the shape and atoms relaxed, at 0 K", "program": "dft", "known_error": "In our tests of r²SCAN on nine mostly stiff crystals without moments, the gap's dE/d ln V was on average 1.0 eV from the measured one and its dE/dP 7 meV per GPa, though a soft crystal's error per GPa can be many times that."}, "notes": ["The remaining notes are on the crystal's structure and ground state.", "The gap in r²SCAN+rVV10 is typically 20 to 30% too narrow, by our tests."], "caution": "Some of these results are doubtful; see the notes after them.", "values": {"gap_slope_with_pressure_meV_per_GPa": null, "gap_slope_with_log_volume_eV": null, "least_direct_gap_slope_with_log_volume_eV": null, "hydrostatic_bulk_modulus_GPa": 48.7}, "structure": {"cell": {"a": 10.651, "b": 19.96, "c": 6.47, "beta": 90.55}, "sites": [["La", "4a", 0.0085, 0.0686, -0.001], ["La", "4a", 0.2356, 0.2667, 0.3295], ["H", "4a", 0.0846, 0.4212, 0.0905], ["H", "4a", 0.1464, 0.5009, 0.0187], ["H", "4a", 0.202, 0.4272, 0.8986], ["H", "4a", 0.2769, 0.051, 0.4747], ["H", "4a", 0.3112, 0.0629, 0.7004], ["H", "4a", 0.39, 0.1493, 0.5185], ["H", "4a", 0.4632, 0.1692, 1.0644], ["H", "4a", 0.4708, 0.0901, 0.9317], ["H", "4a", 0.4613, 0.0932, 0.2047], ["B", "4a", -0.002, 0.2584, 0.0343], ["B", "4a", 0.0042, 0.1938, 0.6928], ["B", "4a", 0.0282, 0.0966, 0.455], ["B", "4a", 0.1767, 0.2725, 0.7978], ["B", "4a", 0.4097, 0.2999, 0.8442], ["C", "4a", 0.1684, 0.4482, 0.0444], ["C", "4a", 0.2726, 0.4419, 0.2002], ["C", "4a", 0.2904, 0.1145, 0.0512], ["C", "4a", 0.4311, 0.1175, 0.0611], ["O", "4a", 0.0016, 0.2458, 0.2533], ["O", "4a", 0.0447, 0.1241, 0.6496], ["O", "4a", 0.0803, 0.0392, 0.3904], ["O", "4a", 0.1113, 0.238, 0.6485], ["O", "4a", 0.1267, 0.2849, 0.9865], ["O", "4a", 0.2223, 0.1557, 0.1487], ["O", "4a", 0.2403, 0.0684, 0.9449], ["O", "4a", 0.2707, 0.3957, 0.3352], ["O", "4a", 0.2896, 0.295, 0.7328], ["O", "4a", 0.3449, 0.068, 0.561], ["O", "4a", 0.3634, 0.483, 0.1957], ["O", "4a", 0.3968, 0.2875, 0.0647], ["O", "4a", 0.4004, 0.1954, 0.4655], ["O", "4a", 0.4525, 0.3697, 0.8143], ["O", "4a", 0.4726, 0.3033, 0.4115]], "relaxed_in": "r²SCAN+rVV10", "starting_structure": "a measured one from the Crystallography Open Database"}, "ground_state": {"method": "r²SCAN+rVV10", "program": "dft", "energy_above_hull_meV_per_atom": 41, "band_gap_eV": 5.14, "magnetic_order": "none"}, "notes_on_the_results": {"notes": ["With 2% less and more volume (steps of 0.02 in ln V), and the shape and atoms relaxed, the pressure changes by +1.03 and −0.91 GPa, which is a bulk modulus of 48.7 GPa. Each 1% of volume changes a by 0.43%, b by 0.42% and c by 0.15%, and the angles too.", "The r²SCAN+rVV10 gap changes by +41 meV when squeezed and by −50 meV when stretched. Those make no single slope. The squeezed side alone gives a dE/d ln V of −2.03 eV and the stretched side −2.50, and neither counts as a result.", "The least direct gap changes by +38 meV when squeezed and by −65 meV when stretched. Those make no single slope. The squeezed side alone gives a dE/d ln V of −1.88 eV and the stretched side −3.24, and neither counts as a result."]}, "run_times": {"this_property": ["r²SCAN+rVV10 relaxation in a fixed cell, 9 runs (70 atoms, 60 k-points): from 67 s (1 step) to 5.7 min (10 steps) on 16 vCPUs, summing to 23 min.", "r²SCAN+rVV10 single point with band energies, 3 runs (70 atoms, 16 k-points): from 18 s (bands at 33 k-points) to 64 s (bands at 41 k-points) on 16 vCPUs, summing to 2.0 min.", "Together these used 6.6 vCPU-hours."]}}